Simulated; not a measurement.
{"formula": "Ba2PdBi6", "space_group": "P-3m1", "property": "relaxed structure and formation energy", "method": {"name": "r²SCAN+rVV10", "program": "our DFT code"}, "notes": ["A learned potential took the relaxation's first steps, and DFT finished it. No distortion of lower symmetry was looked for, except any that an order of spins or orbitals brings, so the crystal may be unstable against one.", "The hull is built from a list of measured and predicted phases of these elements, in the same method. Most of those were relaxed by a learned potential and then loosely by DFT, which in a few left the potential's cell as it was.", "In our tests the cohesive energies of 22 transition metals missed by 0.4 eV per atom on average, and a compound carries its elements' errors in proportion.", "Without spin–orbit coupling, which lowers free atoms of Tl, Pb, Bi and Po, the cohesive energy is too high.", "The states at the Fermi level are averaged over about 0.1 eV.", "The formation energy is relative to bcc Ba, fcc Pd (ferromagnetic in r²SCAN+rVV10, unlike the real metal; the moments lower that metal by about 10 meV per Pd atom) and rhombohedral Bi.", "Our list of phases has no other structure of this formula, so none was compared."], "structure": {"cell": {"a": 7.237, "c": 6.314}, "sites": [["Ba", "2d", "1/3", "2/3", 0.213], ["Pd", "1a", 0, 0, 0], ["Bi", "6i", 0.174, 0.826, 0.7095]], "relaxed_in": "r²SCAN+rVV10", "before_relaxation": {"source": "a calculated one from the Alexandria database", "space_group": "P-3m1", "cell": {"a": 7.275, "c": 6.499}, "sites": [["Ba", "2d", "1/3", "2/3", 0.2096], ["Pd", "1a", 0, 0, 0], ["Bi", "6i", 0.1745, 0.8255, 0.7084]]}}, "values": {"formation_energy_eV_per_atom": -0.541, "energy_above_hull_meV_per_atom": 78, "cohesive_energy_eV_per_atom": 3.23, "band_gap_eV": 0.0, "states_at_fermi_level_per_eV_per_atom": 0.76, "unenhanced_sommerfeld_coefficient_mJ_per_K2_per_mol_of_atoms": 1.78, "density_g_per_cm3": 9.48, "volume_Å3_per_atom": 31.82, "magnetic_order": "none", "formation_energy_with_spin_orbit_eV_per_atom": -0.563, "band_gap_with_spin_orbit_eV": 0.0, "states_at_fermi_level_with_spin_orbit_per_eV_per_atom": 0.7, "dimensions_of_bonding": 3, "is_polar": false, "nearest_neighbours_Å": {"Pd–Bi": 2.85, "Ba–Bi": 3.65}, "neighbours": {"Ba": "12 Bi (6 at 3.65, 3 at 3.72 and 3 at 3.75 Å) [anticuboctahedron]", "Pd": "6 Bi at 2.85 Å [octahedron, angles 83 to 97°]", "Bi": "1 Pd at 2.85 Å, 4 Bi (2 at 3.43 and 2 at 3.46 Å) and 4 Ba (2 at 3.65, 1 at 3.72 and 1 at 3.75 Å)"}, "lowest_mixture_of_other_formulas": [{"formula": "BaBi2", "space_group": "P2_1/m", "share_of_atoms": 0.667, "formation_energy_eV_per_atom": -0.817, "structure_is_by_analogy": true}, {"formula": "PdBi2", "space_group": "Fm-3m", "share_of_atoms": 0.333, "formation_energy_eV_per_atom": -0.222, "structure_is_from": "Alexandria"}], "energy_above_that_mixture_meV_per_atom": 78}, "notes_on_the_results": {"notes": ["The values with spin–orbit coupling rest on a further run, with no atom moved. All the others leave it out. In our tests on six compounds, our DFT code and VASP differed by 0.01 eV per atom on average in the coupling's effect on the formation energy. The coupling's change in the states at the Fermi level is only rough, above all near a band's edge, since its tetrahedra aren't corrected for the bands' curvature.", "The PdBi₂ in the mixture lies 8 meV per atom below a measured form, which is in space group C2/m (COD 9012855).", "No moments survive from a start with parallel spins."], "on_the_method": {"known_error": "On compounds with a large volume per atom in our tests, it missed measured formation enthalpies by 0.06 eV per atom and volumes by 1.7% on average. Its competing phases and elements may have used any of our builds. Put on one zero, their energies agreed within 0.13 meV per atom in nine of ten, but about one magnetic run in fifty ended in another state."}}, "run_times": {"relaxation_and_ground_state": ["The learned potential PET-MAD, first guess at the structure, which DFT may not use (9 atoms): 15 s on 4 vCPUs (AMD EPYC).", "Our DFT code, r²SCAN+rVV10 single point, 3 runs (9 atoms): from 10 s (150 k-points, light settings) to 17 s (150 k-points, spin-polarised, light settings) on 4 vCPUs (AMD EPYC), summing to 43 s.", "Our DFT code, r²SCAN+rVV10 single point (9 atoms, 384 k-points): 10 s on 16 vCPUs (AMD EPYC).", "Our DFT code, r²SCAN+rVV10 relaxation, 2 runs (9 atoms, 6 steps): 13 s (150 k-points) and 18 s (384 k-points) on 16 vCPUs (AMD EPYC).", "Our DFT code, r²SCAN+rVV10 single point with band energies (9 atoms, 180 k-points, bands at 114 k-points): 12 s on 16 vCPUs (AMD EPYC).", "Our DFT code, r²SCAN+rVV10 single point with density of states (9 atoms, 80 k-points, 640-point k-mesh for the density of states): 11 s on 16 vCPUs (AMD EPYC).", "Our DFT code, r²SCAN+rVV10+SOC single point with density of states (9 atoms, 80 k-points, 640-point k-mesh for the density of states): 27 s on 16 vCPUs (AMD EPYC).", "Together these used 28 vCPU-minutes."]}}